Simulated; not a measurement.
{"series": "Adatoms on Ni(111) under 1.5% of biaxial compression", "what_changes": "the adatom", "about": "These values are gathered from the members' own records, and the series may have further members that aren't given here. A pair of members is compared in the methods that have both. The methods disagree on it if two put it in opposite orders, each by more than any stated margin, and it's otherwise too close to tell if one is within that margin. Signs are counted likewise. A percentage is null where the mean size is within the margin. Agreement between methods doesn't show that they're right.", "quantities": [{"quantity": "barrier for hopping, in the easiest direction, in eV", "methods_and_checks": ["Plane-wave PAW in the DFT code. Sites and paths were searched on a learned potential that was corrected to each member's first method, and were converged in every semilocal one, while any hybrid's values are single points. A barrier for hopping is the highest saddle on the lowest route that was found from the adatom's lowest site to a copy of it, less that site's energy. On flat faces, mostly of metals, r²SCAN+rVV10's barriers have a median error of 26% against 87 measurements, which misses our mark of 20%. No strained, capped, alloyed or partly covered metal was among them."], "members": [{"member": "Al", "RPBE": 0.058, "r²SCAN+rVV10": 0.073}, {"member": "Ti", "RPBE": 0.107, "r²SCAN+rVV10": 0.097}, {"member": "Mn", "RPBE": 0.051, "r²SCAN+rVV10": 0.067}, {"member": "Co", "RPBE": 0.09, "r²SCAN+rVV10": 0.063}, {"member": "Ni", "RPBE": 0.091, "r²SCAN+rVV10": 0.096}, {"member": "Cu", "RPBE": 0.059, "r²SCAN+rVV10": 0.075}, {"member": "Ru", "RPBE": 0.06, "r²SCAN+rVV10": 0.066}, {"member": "Ag", "RPBE": 0.038, "r²SCAN+rVV10": 0.049}, {"member": "Ta", "RPBE": 0.09, "r²SCAN+rVV10": 0.106}, {"member": "Ir", "RPBE": 0.034, "r²SCAN+rVV10": 0.05}, {"member": "Pt", "RPBE": 0.075, "r²SCAN+rVV10": 0.101}, {"member": "Au", "RPBE": 0.069, "r²SCAN+rVV10": 0.087}], "agreement": {"margin": 0.02, "r²SCAN+rVV10 against RPBE": {"on_each_member's_sign": {"agree": 12, "disagree": 0}, "on_each_pair's_order": {"agree": 26, "disagree": 1, "too_close_to_tell": 39}, "mean_difference": 0.009, "mean_absolute_difference_as_percent_of_the_mean_size": 22.1, "mean_absolute_difference_in_changes_between_members_as_percent_of_their_mean_size": 55.3}}}, {"quantity": "adsorption energy, in eV", "methods_and_checks": ["Plane-wave PAW in the DFT code. Sites and paths were searched on a learned potential that was corrected to each member's first method, and were converged in every semilocal one, while any hybrid's values are single points. An adsorption energy is from the clean slab and the free atom, and is negative where the atom binds. Against 26 measured adsorption energies of metal atoms, nearly all on metals, r²SCAN+rVV10's median error is 26% (0.53 eV; always guessing the measured median gives 15%), and it binds too strongly in 21. That misses our mark of 10%."], "members": [{"member": "Al", "RPBE": -3.472, "r²SCAN+rVV10": -4.109}, {"member": "Ti", "RPBE": -4.889, "r²SCAN+rVV10": -4.894}, {"member": "Mn", "RPBE": -2.912, "r²SCAN+rVV10": -3.421}, {"member": "Co", "RPBE": -3.087, "r²SCAN+rVV10": -3.644}, {"member": "Ni", "RPBE": -3.116, "r²SCAN+rVV10": -3.593}, {"member": "Cu", "RPBE": -2.524, "r²SCAN+rVV10": -3.334}, {"member": "Ru", "RPBE": -3.938, "r²SCAN+rVV10": -4.569}, {"member": "Ag", "RPBE": -1.967, "r²SCAN+rVV10": -2.797}, {"member": "Ta", "RPBE": -5.871, "r²SCAN+rVV10": -6.436}, {"member": "Ir", "RPBE": -4.446, "r²SCAN+rVV10": -5.138}, {"member": "Pt", "RPBE": -4.083, "r²SCAN+rVV10": -5.042}, {"member": "Au", "RPBE": -2.511, "r²SCAN+rVV10": -3.539}], "agreement": {"margin": 0.02, "r²SCAN+rVV10 against RPBE": {"on_each_member's_sign": {"agree": 12, "disagree": 0}, "on_each_pair's_order": {"agree": 61, "disagree": 4, "too_close_to_tell": 1}, "mean_difference": -0.642, "mean_absolute_difference_as_percent_of_the_mean_size": 18.0, "mean_absolute_difference_in_changes_between_members_as_percent_of_their_mean_size": 22.5}}}]}